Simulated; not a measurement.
{"material": "amorphous Sc₀.₈Hf₀.₂O₁.₆ on 4H-SiC", "family": "amorphous insulators on GaN and silicon carbide", "design": {"channel": "4H-SiC", "host": "Sc", "guest": "Hf", "share": 0.2, "nitrogen": 0}, "what": "one cell of amorphous Sc₀.₈Hf₀.₂O₁.₆", "formula": "Hf8Sc32O64", "method": "Quenched from the melt with the learned potential PET-MAD, which also gave the vibrations, and relaxed with its cell in r²SCAN (our DFT code). The gap with vibrations is from one snapshot, so its difference from the gap at rest is noisy. A gap is at Γ. It passes over one filled level for every 20 anions, and up to as many empty ones that are spread over fewer than ten atoms. Our DFT code is version 0.2.0, and VASP is version 6.6.1, in our patched build r10. PET-MAD gives forces in two ways, as the gradient of its energy and by a quicker direct prediction, which needn't agree with it. This cell was quenched with the gradient, and the glasses in the method's own check against measurements with the direct forces. The optical permittivity is from r²SCAN in VASP.", "check_against_measurements": {"summary": "Barriers for holes were compared with 18 photoemission values from three groups, mostly of simple oxides on GaN. A change of insulator within one group's values was 0.63 eV off, against 1.03 eV for predicting no change, but among the metal oxides alone it was hardly better than predicting no change. Barriers for electrons failed the same check (1.6 eV off, no better than no change), and oxynitrides, the interface's own dipole and the other properties are unchecked.", "properties": {"barrier for holes": {"bar": "missed, with an error in a change of 0.63 eV, where 0.5 was allowed and predicting no change gives 1.03", "least_change_taken_as_resolved": "0.65 eV"}}, "failed": {"barrier for electrons": "an error in a change of 1.63 eV, against a bar of 0.50 and 1.60 for predicting no change"}}, "known_limit": "Against 12 measured cases on GaN and SiC, ten of this method's conduction edges were within about 0.8 eV, as often high as low. MgO's was about 3 eV too low, and that of an oxide of Al and Ti 1.5 eV too high. So a change in the barrier for electrons between insulators was no better than predicting none.", "caveats": ["By our own rule, a cell is partly crystallised if its cations' strongest Bragg peak is over half a perfect crystal's. Glassy ones have 0.15 to 0.4 of it, and some lie between.", "The hybrid's gaps of these glasses can miss those of real films by about 2 eV either way. Silica's is 9.9 eV against a measured 8.9 (Afanas'ev and Stesmans, 2000), and MgO's barriers on GaN are 2.3 eV for holes and 0.1 for electrons, against a measured 1.2 and 2.8 (Supardan and colleagues, 2019)."], "quench_ps": 14.1, "partly_crystallised": false, "density_g_cm3": 4.971, "optical_permittivity_zz": 4.221, "gap_ev": {"r2scan": 4.371, "hse06": 5.584, "dielectric_dependent_pbe0": 6.215, "dielectric_dependent_pbe0_with_vibrations": 5.994}, "cations": {"Hf": {"anions_around": 6.25, "median_bond_angstrom": 2.091}, "Sc": {"anions_around": 5.969, "median_bond_angstrom": 2.105}}, "largest_force_left_ev_angstrom": 0.044, "structure_from_learned_potential": {"lattice_angstrom": [[10.907, 0.0, 0.0], [0.0, 10.907, 0.0], [0.0, 0.0, 10.907]], "sites_fractional": [["O", 0.6085, 0.5442, 0.112], ["Sc", 0.588, 0.2359, 0.2558], ["Sc", 0.001, 0.2402, 0.7772], ["Sc", 0.7431, 0.8786, 0.981], ["O", 0.4342, 0.1725, 0.9571], ["O", 0.7127, 0.8102, 0.6237], ["O", 0.2595, 0.1454, 0.7718], ["Sc", 0.6175, 0.8769, 0.2706], ["Hf", 0.7414, 0.1405, 0.8119], ["Sc", 0.3775, 0.0508, 0.2876], ["O", 0.8928, 0.4129, 0.4514], ["O", 0.1366, 0.3794, 0.3377], ["Sc", 0.1389, 0.9811, 0.1533], ["Sc", 0.373, 0.8088, 0.511], ["O", 0.078, 0.3479, 0.6519], ["O", 0.8316, 0.9648, 0.8355], ["O", 0.449, 0.1872, 0.383], ["O", 0.4644, 0.9301, 0.3913], ["Sc", 0.0128, 0.9249, 0.875], ["O", 0.3005, 0.4213, 0.7672], ["Sc", 0.4859, 0.0007, 0.0278], ["Hf", 0.8481, 0.9217, 0.6386], ["O", 0.7106, 0.9898, 0.3862], ["O", 0.6163, 0.0171, 0.8794], ["O", 0.5037, 0.7077, 0.6014], ["Sc", 0.0899, 0.7829, 0.4222], ["O", 0.8755, 0.1948, 0.9214], ["Sc", 0.508, 0.3476, 0.5065], ["O", 0.5517, 0.0658, 0.1935], ["Sc", 0.5456, 0.6645, 0.9853], ["O", 0.9825, 0.1011, 0.2138], ["O", 0.1858, 0.1582, 0.5274], ["Sc", 0.2386, 0.6733, 0.1858], ["O", 0.3195, 0.9947, 0.1139], ["O", 0.7974, 0.5034, 0.9105], ["O", 0.268, 0.739, 0.3701], ["O", 0.0956, 0.2997, 0.9238], ["Sc", 0.7747, 0.4567, 0.0837], ["O", 0.6646, 0.302, 0.0961], ["O", 0.1681, 0.5198, 0.0929], ["O", 0.0902, 0.0557, 0.9871], ["Sc", 0.2623, 0.2959, 0.6405], ["Sc", 0.687, 0.4355, 0.7731], ["O", 0.9603, 0.7949, 0.7226], ["Sc", 0.2455, 0.1811, 0.9663], ["O", 0.5867, 0.8443, 0.0791], ["Hf", 0.9541, 0.7434, 0.1516], ["O", 0.3834, 0.6975, 0.0774], ["O", 0.1385, 0.7996, 0.0766], ["Hf", 0.2658, 0.3881, 0.1798], ["O", 0.394, 0.9431, 0.8781], ["O", 0.4507, 0.3433, 0.1843], ["Sc", 0.4453, 0.095, 0.7761], ["O", 0.1828, 0.2199, 0.1593], ["O", 0.0638, 0.6214, 0.5308], ["O", 0.0235, 0.5667, 0.7788], ["O", 0.4723, 0.2051, 0.6269], ["O", 0.5314, 0.4942, 0.8853], ["O", 0.9125, 0.7803, 0.9732], ["Sc", 0.2349, 0.5433, 0.4482], ["O", 0.1924, 0.8587, 0.565], ["O", 0.5932, 0.4778, 0.4012], ["O", 0.0654, 0.6428, 0.284], ["O", 0.025, 0.8721, 0.269], ["O", 0.4496, 0.7185, 0.8342], ["Sc", 0.4118, 0.565, 0.7287], ["Sc", 0.9885, 0.2191, 0.0664], ["Sc", 0.9582, 0.4863, 0.6136], ["Sc", 0.6451, 0.6212, 0.529], ["O", 0.6871, 0.7435, 0.8742], ["O", 0.1709, 0.8694, 0.8018], ["Hf", 0.5096, 0.3428, 0.994], ["Sc", 0.5214, 0.5687, 0.2678], ["O", 0.6185, 0.2729, 0.8434], ["Hf", 0.106, 0.1887, 0.3629], ["O", 0.8568, 0.593, 0.1856], ["Sc", 0.5611, 0.8291, 0.7383], ["O", 0.0084, 0.0582, 0.7165], ["O", 0.2854, 0.6403, 0.6035], ["O", 0.2345, 0.6425, 0.8476], ["Hf", 0.1358, 0.706, 0.7031], ["Sc", 0.8199, 0.2513, 0.5172], ["O", 0.83, 0.3037, 0.7004], ["Sc", 0.9699, 0.4765, 0.2931], ["O", 0.7901, 0.5659, 0.6626], ["O", 0.9379, 0.8912, 0.4807], ["O", 0.8093, 0.8745, 0.1822], ["O", 0.5628, 0.4741, 0.6387], ["O", 0.3327, 0.5329, 0.284], ["O", 0.4672, 0.9589, 0.6362], ["Sc", 0.2974, 0.7972, 0.9322], ["O", 0.3339, 0.4057, 0.5113], ["O", 0.3149, 0.3645, 0.9984], ["O", 0.6619, 0.2382, 0.4365], ["Sc", 0.1752, 0.02, 0.6546], ["Sc", 0.5601, 0.0712, 0.5043], ["Hf", 0.8846, 0.9872, 0.329], ["O", 0.5992, 0.7137, 0.3518], ["O", 0.1976, 0.0348, 0.325], ["O", 0.738, 0.0826, 0.6309], ["Sc", 0.857, 0.6572, 0.8203], ["O", 0.92, 0.3588, 0.1615], ["O", 0.9403, 0.1415, 0.4359], ["Sc", 0.1819, 0.4725, 0.9012]]}, "structure_after_r2scan": {"lattice_angstrom": [[11.061, 0.041, -0.017], [0.041, 10.87, 0.138], [-0.017, 0.138, 10.811]], "sites_fractional": [["O", 0.6117, 0.55, 0.1199], ["Sc", 0.5889, 0.2312, 0.2567], ["Sc", 0.9974, 0.2372, 0.778], ["Sc", 0.7417, 0.8782, 0.9795], ["O", 0.4346, 0.1708, 0.9498], ["O", 0.7099, 0.8173, 0.6256], ["O", 0.2624, 0.1442, 0.7684], ["Sc", 0.6185, 0.8813, 0.2694], ["Hf", 0.7405, 0.142, 0.8092], ["Sc", 0.3772, 0.0525, 0.2868], ["O", 0.8933, 0.4166, 0.4505], ["O", 0.1386, 0.3776, 0.3403], ["Sc", 0.1394, 0.9812, 0.1527], ["Sc", 0.3707, 0.8091, 0.5112], ["O", 0.074, 0.3492, 0.6518], ["O", 0.8319, 0.9661, 0.834], ["O", 0.4519, 0.1817, 0.3876], ["O", 0.465, 0.9267, 0.3882], ["Sc", 0.0131, 0.9256, 0.8744], ["O", 0.2974, 0.421, 0.7674], ["Sc", 0.486, 0.9988, 0.0261], ["Hf", 0.847, 0.9229, 0.6377], ["O", 0.7112, 0.9979, 0.3808], ["O", 0.6174, 0.0177, 0.8797], ["O", 0.5028, 0.7068, 0.6012], ["Sc", 0.0907, 0.7845, 0.4212], ["O", 0.8745, 0.1925, 0.9212], ["Sc", 0.5089, 0.3467, 0.5092], ["O", 0.5475, 0.0632, 0.1917], ["Sc", 0.5457, 0.6648, 0.987], ["O", 0.9846, 0.0991, 0.21], ["O", 0.1853, 0.16, 0.5256], ["Sc", 0.2373, 0.6709, 0.1853], ["O", 0.3161, 0.0098, 0.1062], ["O", 0.7956, 0.5046, 0.9136], ["O", 0.2675, 0.7378, 0.3691], ["O", 0.0956, 0.298, 0.9214], ["Sc", 0.7724, 0.4578, 0.0893], ["O", 0.6633, 0.3041, 0.1], ["O", 0.1693, 0.5176, 0.0941], ["O", 0.0902, 0.0565, 0.9843], ["Sc", 0.2499, 0.2994, 0.6415], ["Sc", 0.6882, 0.4362, 0.7761], ["O", 0.9606, 0.796, 0.7236], ["Sc", 0.2482, 0.1771, 0.9695], ["O", 0.5872, 0.8434, 0.0801], ["Hf", 0.9546, 0.7446, 0.1516], ["O", 0.385, 0.6994, 0.0815], ["O", 0.14, 0.8014, 0.0755], ["Hf", 0.268, 0.3853, 0.1826], ["O", 0.3993, 0.9362, 0.8766], ["O", 0.4489, 0.3343, 0.1842], ["Sc", 0.4438, 0.0921, 0.7723], ["O", 0.18, 0.2206, 0.1622], ["O", 0.0651, 0.6223, 0.5321], ["O", 0.0216, 0.5659, 0.78], ["O", 0.4993, 0.1988, 0.6307], ["O", 0.5308, 0.4929, 0.8898], ["O", 0.9121, 0.7798, 0.9721], ["Sc", 0.2354, 0.5444, 0.4495], ["O", 0.1909, 0.8591, 0.5632], ["O", 0.5863, 0.4837, 0.4051], ["O", 0.0683, 0.6422, 0.2841], ["O", 0.024, 0.8726, 0.267], ["O", 0.4467, 0.7133, 0.8338], ["Sc", 0.4125, 0.5612, 0.7284], ["Sc", 0.9885, 0.2215, 0.0639], ["Sc", 0.9546, 0.4889, 0.6131], ["Sc", 0.6426, 0.6206, 0.5284], ["O", 0.6849, 0.7435, 0.875], ["O", 0.1703, 0.87, 0.801], ["Hf", 0.5081, 0.3375, 0.9941], ["Sc", 0.5184, 0.5792, 0.2698], ["O", 0.625, 0.2752, 0.8515], ["Hf", 0.1052, 0.1866, 0.3601], ["O", 0.8609, 0.5935, 0.1855], ["Sc", 0.5574, 0.8264, 0.738], ["O", 0.0105, 0.0584, 0.715], ["O", 0.2849, 0.6407, 0.6049], ["O", 0.231, 0.6416, 0.8504], ["Hf", 0.1341, 0.7053, 0.7036], ["Sc", 0.8195, 0.2522, 0.5139], ["O", 0.8292, 0.3053, 0.6994], ["Sc", 0.9742, 0.4753, 0.2913], ["O", 0.789, 0.5695, 0.6624], ["O", 0.9361, 0.8899, 0.4793], ["O", 0.8097, 0.8751, 0.1809], ["O", 0.5631, 0.4725, 0.6421], ["O", 0.3331, 0.5305, 0.285], ["O", 0.462, 0.9569, 0.6334], ["Sc", 0.2972, 0.7941, 0.93], ["O", 0.3354, 0.4045, 0.5153], ["O", 0.3137, 0.3602, 0.9999], ["O", 0.6635, 0.2451, 0.432], ["Sc", 0.1757, 0.019, 0.6546], ["Sc", 0.5647, 0.0682, 0.5051], ["Hf", 0.8841, 0.9882, 0.326], ["O", 0.6033, 0.7171, 0.3547], ["O", 0.1991, 0.0315, 0.3261], ["O", 0.7435, 0.0863, 0.6266], ["Sc", 0.8564, 0.6575, 0.8209], ["O", 0.9203, 0.3581, 0.1623], ["O", 0.9396, 0.1429, 0.4314], ["Sc", 0.1804, 0.4702, 0.9031]]}, "run_times": ["r²SCAN and HSE06 on the channel's crystal in our DFT code (8 atoms): 8 s on 16 vCPUs (Intel Xeon).", "melt and quench of the insulator on the channel with PET-MAD, 10 runs (284 atoms): 806 to 1,730 s each on 16 vCPUs (AMD EPYC, Intel Xeon).", "r²SCAN relaxation of the stack in our DFT code, 10 runs (380 atoms): 198 to 506 s each on 16 vCPUs (AMD EPYC, Intel Xeon).", "melt, quench and vibrations of the glass with PET-MAD, on its energy's gradient, 6 runs (104 atoms): 3,239 to 3,490 s each on 4 vCPUs (AMD EPYC).", "r²SCAN relaxation of the glass in our DFT code, 6 runs (104 atoms): 71 to 275 s each on 16 vCPUs (AMD EPYC, Intel Xeon).", "levels of the glass in our DFT code, once with HSE06 and twice with dielectric-dependent PBE0, 6 runs (104 atoms): 280 to 722 s each on 16 vCPUs (AMD EPYC, Intel Xeon)."]}